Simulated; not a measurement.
{"formula": "MgCdGe2P4", "space_group": "I-4", "property": "electronic permittivity and Born charges", "method": {"name": "HSE06 perturbation theory, with the ions held, on the structure from r²SCAN", "program": "dft", "known_error": "In our tests of HSE06 on 19 crystals without moments, the electronic permittivity was typically 2% from the measured one, and at worst 35% too low."}, "notes": ["The indices and the reflectance, at normal incidence, hold well below the gap and above the vibrations, and the polarisability is by Clausius and Mossotti's relation. A single permittivity is a mean over directions, and the single index and the reflectance follow from the mean electronic permittivity. The principal indices are listed lowest first, and the birefringence is their spread.", "Tensors have x along a and y in the plane of a and b, and a Born tensor is that of the atom at its site's listed position, with a row for each direction of the field. An element's sites are numbered in the structure's order.", "The structure's stability wasn't tested in HSE06.", "The remaining notes are on the crystal's structure and ground state.", "The gap in r²SCAN is typically 20 to 30% too narrow, by our tests."], "structure": {"cell": {"a": 5.759, "c": 10.725}, "sites": [["Mg", "2a", 0, 0, 0], ["Cd", "2c", 0, 0.5, 0.25], ["Ge", "2b", 0, 0, 0.5], ["Ge", "2d", 0, 0.5, 0.75], ["P", "8g", 0.218, 0.253, 0.6233]], "relaxed_in": "r²SCAN", "starting_structure": "a calculated one from the Open Quantum Materials Database"}, "values": {"electronic_permittivity": 8.85, "refractive_index": 2.97, "principal_refractive_indices": [2.962, 2.962, 2.999], "birefringence": 0.037, "reflectance_below_the_gap": 0.247, "electronic_polarisability_Å3_per_formula_unit": 30.7, "electronic_permittivity_tensor": [[8.78, 0, 0], [0, 8.78, 0], [0, 0, 9.0]], "born_charges_e": [{"site": "Mg", "mean": 1.91, "tensor": [[2.05, 0.16, 0], [-0.16, 2.05, 0], [0, 0, 1.64]]}, {"site": "Cd", "mean": 1.95, "tensor": [[2.12, -0.13, 0], [0.13, 2.12, 0], [0, 0, 1.59]]}, {"site": "Ge1", "mean": 2.3, "tensor": [[2.14, -0.26, 0], [0.26, 2.14, 0], [0, 0, 2.62]]}, {"site": "Ge2", "mean": 2.26, "tensor": [[2.28, 0.53, 0], [-0.53, 2.28, 0], [0, 0, 2.22]]}, {"site": "P", "mean": -2.1, "tensor": [[-2.06, -0.04, 0.09], [0.11, -2.23, -0.1], [-0.02, 0.03, -2.02]]}]}, "ground_state": {"method": "r²SCAN", "program": "dft", "energy_above_hull_meV_per_atom": 0, "magnetic_order": "none"}, "run_times": {"this_property": ["HSE06 single point (8 atoms, 3×3×3 k-mesh): 11 s on 16 vCPUs (AMD EPYC).", "HSE06 DFPT permittivity and Born charges with their ground state (8 atoms, 3×3×3 k-mesh, 6×6×6 k-mesh for the field's response in a reduced basis, 2×2×2 k-mesh for the exact exchange in that response): 3.3 min on 32 vCPUs (AMD EPYC).", "Together these used 1.8 vCPU-hours."]}}